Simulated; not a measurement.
{"series": "adsorption of a growth species, as the face changes (reaction: GaCl(g) → GaCl*; crystal: GaN; cover: none)", "what_changes": "the face", "about": "These values are gathered from the members' own records, and the series may have further members that aren't given here. A pair of members is compared in the methods that have both. The methods disagree on it if two put it in opposite orders, each by more than any stated margin, and it's otherwise too close to tell if one is within that margin. Signs are counted likewise. A percentage is null where the mean size is within the margin. Agreement between methods doesn't show that they're right.", "quantities": [{"quantity": "the adsorption energy, in eV", "methods_and_checks": ["Plane-wave PAW DFT on slabs in the DFT code, with no zero-point terms. A learned potential proposed the structures, r²SCAN+rVV10 converged them, and any other method is a single point on those. This sort of step hasn't been checked against measurements. Where 17 of our saddles' energies from the gas were set against experiments, mostly for small molecules on silicon and metals, r²SCAN+rVV10 was off by 0.38 eV on average (70% of their mean size), and too low in 16. On the same structures the error was 0.30 eV (55%) in rev-vdW-DF2, 0.28 eV (51%) in RPBE. RPBE has no dispersion term, so can put a state that dispersion binds, as it does a large adsorbed molecule, far too high. The methods' agreement is therefore also counted without it."], "members": [{"member": "(000-1)-2×2 with metal adatoms", "note": "Its own record lists a doubt. It opens a bond of the surface's as it binds.", "r²SCAN+rVV10": -2.55, "HSE06-D3(BJ)": -2.86, "rev-vdW-DF2": -2.27, "RPBE": -1.81}, {"member": "(0001)-2×2 with metal adatoms", "r²SCAN+rVV10": -1.98, "HSE06-D3(BJ)": -2.06, "rev-vdW-DF2": -1.54, "RPBE": -1.07}, {"member": "(10-10)", "r²SCAN+rVV10": -2.12, "HSE06-D3(BJ)": -2.21, "rev-vdW-DF2": -1.8, "RPBE": -1.15, "ωB97M-V": -2.08}, {"member": "(11-20)", "r²SCAN+rVV10": -2.12, "HSE06-D3(BJ)": -2.14, "rev-vdW-DF2": -1.69, "RPBE": -0.91, "ωB97M-V": -1.91}], "agreement": {"margin": 0.03, "all methods but RPBE": {"on_each_member's_sign": {"agree": 4, "disagree": 0}, "on_each_pair's_order": {"agree": 5, "disagree": 0, "too_close_to_tell": 1}}, "all methods": {"on_each_member's_sign": {"agree": 4, "disagree": 0}, "on_each_pair's_order": {"agree": 4, "disagree": 1, "too_close_to_tell": 1}}, "HSE06-D3(BJ) against r²SCAN+rVV10": {"on_each_member's_sign": {"agree": 4, "disagree": 0}, "on_each_pair's_order": {"agree": 5, "disagree": 0, "too_close_to_tell": 1}, "mean_difference": -0.125, "mean_absolute_difference_as_percent_of_the_mean_size": 5.7, "mean_absolute_difference_in_changes_between_members_as_percent_of_their_mean_size": 51.5}, "rev-vdW-DF2 against r²SCAN+rVV10": {"on_each_member's_sign": {"agree": 4, "disagree": 0}, "on_each_pair's_order": {"agree": 5, "disagree": 0, "too_close_to_tell": 1}, "mean_difference": 0.367, "mean_absolute_difference_as_percent_of_the_mean_size": 16.8, "mean_absolute_difference_in_changes_between_members_as_percent_of_their_mean_size": 34.5}, "ωB97M-V against r²SCAN+rVV10": {"on_each_member's_sign": {"agree": 2, "disagree": 0}, "on_each_pair's_order": {"agree": 0, "disagree": 0, "too_close_to_tell": 1}, "mean_difference": 0.125, "mean_absolute_difference_as_percent_of_the_mean_size": 5.9, "mean_absolute_difference_in_changes_between_members_as_percent_of_their_mean_size": null}, "RPBE against r²SCAN+rVV10": {"on_each_member's_sign": {"agree": 4, "disagree": 0}, "on_each_pair's_order": {"agree": 4, "disagree": 1, "too_close_to_tell": 1}, "mean_difference": 0.958, "mean_absolute_difference_as_percent_of_the_mean_size": 43.7, "mean_absolute_difference_in_changes_between_members_as_percent_of_their_mean_size": 86.0}}}]}